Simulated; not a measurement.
{"formula": "TiVRh2", "space_group": "Amm2", "property": "Bader charges", "method": {"name": "r²SCAN, with Bader's analysis of the density", "program": "our DFT code", "known_error": "In our tests on over 100 crystals, our DFT code's and VASP's mean charges of an element differed by 0.01 e in the median, and by about 0.3 e at most, in perchlorates, where our DFT code's match a calculation with all the electrons."}, "notes": ["A Bader charge is not an oxidation state: in a salt it's usually smaller, and in an alloy it also counts how the atoms share the space.", "Our own script averages the atoms' charges, and gives any maximum of the density on a bond between two like atoms of a non-metal or metalloid to those atoms.", "Electrons between the atoms, as in an electride, count as an atom's unless the density has a maximum there.", "The remaining notes are on the crystal's structure and ground state.", "r²SCAN can give a metal moments that are too large, or that the real one lacks, and can choose the wrong order."], "structure": {"cell": {"a": 2.865, "b": 6.75, "c": 5.848}, "sites": [["Ti", "2a", 0, 0, 0], ["V", "2a", 0, 0, 0.4381], ["Rh", "4e", 0.5, 0.2191, 0.7208]], "relaxed_in": "r²SCAN", "starting_structure": "a calculated one from the Open Quantum Materials Database"}, "values": {"mean_charges_e": {"Ti": 1.42, "V": 1.06, "Rh": -1.24}, "mean_basin_volumes_Å3": {"Ti": 9.3, "V": 10.1, "Rh": 18.6}}, "ground_state": {"method": "r²SCAN", "program": "our DFT code", "energy_above_hull_meV_per_atom": 41, "magnetic_order": "antiferromagnetic"}, "run_times": {"this_property": ["Our DFT code, r²SCAN single point with Bader charges (8 atoms, 2,048 k-points, spin-polarised): 2.0 min on 16 vCPUs (AMD EPYC)."]}}